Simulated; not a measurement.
{"film": "amorphous InGaZnO₄ (cooled at 270 K/ps)", "defect": "an oxygen vacancy", "method": "Plane-wave PAW DFT in VASP 6.6.1, with the potentials In_d, Ga_d_GW, Zn, O and H, at 450 eV, in a periodic amorphous cell of about 72 metal atoms, made self-consistent at the one k-point (¼, ¼, ¼). Each run begins with a rough one in PBEsol, which in a charged cell gives a BRMIX warning, as it starts from neutral atoms. Every run is a single point at a structure that r²SCAN relaxed in our DFT code, in a cell that a learned potential had quenched. A defect's structure is a minimum from a search about one site. It needn't be the lowest there, nor its charge the stable one. The cell has one defect for about 100 O, and a uniform background cancels any charge. Its O are matched to the perfect film's by the least movement, which also names any vacant site, and a distance from the defect is from the nearest of that site and its H. r²SCAN and LAK are meta-GGAs, and HSE06 is a screened hybrid. A quadrupole coupling, as NMR sees it, is C_Q = eQV_zz/h, where V_zz is the largest principal value in size of the electric field gradient at the nucleus, with the atoms at rest and no spin. η is that tensor's asymmetry, from 0 to 1, and near 1 the sign of C_Q means little. Q is 2.85783 for ²H, −25.58 for ¹⁷O, 772 for ¹¹⁵In, 107 for ⁷¹Ga and 122 for ⁶⁷Zn, in mb (Pyykkö, Mol. Phys. 116, 1328, 2018), the last good to 8%. The cores are frozen, so their polarisation is left out. The atoms described are any H, any hydroxyl's O, the nearest metal to any H on metal and, where electrons are trapped, the nearby metal or pair of metals whose spheres gain most s electrons in r²SCAN. Beside an H, those must also match the metals that hold the electrons in our DFT code. If that leaves no O or no metal, the most changed one is added, which is that within 4 Å whose 1s level the defect moves most, up or down. In, Ga and Zn count as bonded to O within 2.65, 2.35 and 2.5 Å, and to H within 2.45, 2.2 and 2.25, and H to O within 1.3.", "film's_making": "The film is modelled by 8 cubic, periodic and stoichiometric cells of 168 atoms, with no surface and no hydrogen of their own. A learned potential cooled each from a melt, at 270 K/ps from 1,900 to 700 K, at no pressure. r²SCAN relaxed the cells to zero pressure, though a cube keeps a shear stress of about 1 GPa, and aged them: it put a vacancy (neutral, and +2) or a proton at each O, or a hydride beside each metal atom, relaxed, undid that and relaxed again, and kept any form that was over 0.04 eV lower with no O–O or metal–metal bond. A wider search can still find lower ones. A sputtered or ALD film isn't made so, and its structure may differ.", "known_errors": "Against PySCF's r²SCAN with all electrons in 11 small molecules, the gradients at In, Ga and Zn were on average 10 to 12% too small with the usual potentials, and 2 to 4% with semicore ones, which free the next s and p shells. With either they were about 4% too small at O, and 3% too large at H. In four cells of amorphous InGaZnO₄, semicore potentials raised In's by 10%, Ga's by 9% and Zn's by 4%. No value here is corrected for that. In five defects' cells with the usual potentials, a cutoff of 600 eV or four k-points moved an element's in r²SCAN by under 1% on average. No larger cell was tried, and no second code has repeated a film.", "lab_check": "Against seven measured couplings of Zn, Ga and O in crystalline oxides and hydroxides, r²SCAN's median miss was 20%, which misses our bar of 15%, LAK's 20% and HSE06's 18%. r²SCAN's were 20 to 26% too small at three Ga, 43% at the one Zn, and up to 17% too large at three O. With semicore potentials, which we tried afterwards, its median miss was 18%. We found none at In or H, or in a film.", "series": "Quadrupole couplings: oxygen vacancies in amorphous InGaZnO₄ (cooled at 270 K/ps)", "cell": {"name": "cell 2, site 153, from a later search", "atoms_with_no_defect": "In24 Ga24 Zn24 O96", "side_Å": 13.05, "film's_density_g/cm³": 5.75}, "charge": "+2", "metals_about_the_vacant_site_in_the_perfect_film": "InGaZn", "atoms_within_4_Å_of_the_defect_or_described_below,_by_their_numbers_in_this_cell,_xyz_in_Å": "the vacant site: 0.00 0.00 0.00; Zn 55: 0.65 -1.59 -0.74; O 137: -1.26 -1.28 -0.72; In 0: -1.71 0.68 -1.20; O 108: 0.11 1.04 -2.28; Zn 65: -1.20 -1.77 1.36; O 111: 2.57 -1.25 -0.40; O 152: -0.78 -0.47 2.74; O 161: 0.43 -2.73 0.88; O 72: 2.31 -0.23 2.02; O 122: 0.19 1.95 2.44; Ga 37: 0.90 0.37 2.99; O 139: -3.17 0.74 0.48; O 123: -1.65 2.84 -0.51; Zn 52: 3.32 0.39 0.35; O 86: 1.25 -2.07 -2.54; Zn 48: 2.36 -2.22 1.40; Zn 67: 1.06 -0.22 -3.42; Ga 31: 0.44 2.88 -2.43; Zn 53: -2.73 -2.71 -0.75; O 91: 3.35 1.89 -0.89; O 138: -3.16 -2.12 1.20", "about_this_form": ["The film doesn't go back once this defect is undone, so its changes include a lasting rearrangement."], "nuclei": [{"nucleus": "¹⁷O of atom 137", "is": "the most changed O within 4 Å", "neighbours_(and_how_many_O_each_metal_has)": "Zn at 1.94 Å (4 O), Zn at 2.05 Å (4 O), In at 2.07 Å (5 O), Zn at 2.13 Å (4 O)", "from_the_defect_Å": 1.94, "in_the_perfect_film": "Zn at 1.99 Å (5 O), In at 2.15 Å (6 O), In at 2.18 Å (5 O), Zn at 2.50 Å (5 O)", "moved_from_there_Å": 1.33, "in_the_perfect_film_in_r²SCAN": {"C_Q_MHz": 3.41, "η": 0.92}, "C_Q_MHz": {"r²SCAN": 3.12, "LAK": 2.88, "HSE06": 3.23}, "η": {"r²SCAN": 0.93, "LAK": 0.97, "HSE06": 0.94}}, {"nucleus": "¹¹⁵In of atom 0", "is": "the most changed metal within 4 Å", "neighbours": "O at 2.03, 2.07, 2.15, 2.22 and 2.27 Å; nearest metal Ga at 3.01 Å", "from_the_defect_Å": 2.2, "in_the_perfect_film": "O at 2.08, 2.10, 2.15, 2.17, 2.24 and 2.53 Å; nearest metal Zn at 3.07 Å", "moved_from_there_Å": 0.24, "in_the_perfect_film_in_r²SCAN": {"C_Q_MHz": -228, "η": 0.4}, "C_Q_MHz": {"r²SCAN": 274, "LAK": -269, "HSE06": -289}, "η": {"r²SCAN": 0.99, "LAK": 0.99, "HSE06": 0.99}}], "other_atoms_within_4_Å": {"columns": "the atom (and its neighbours), its distance from the defect in Å, C_Q in MHz in the perfect film in r²SCAN, the same here in r²SCAN, LAK and HSE06, and η here in r²SCAN", "rows": ["Zn 55 (4 O, was 5 O) 1.87 25.1 36.8 37.3 37.1 0.30", "O 108 (InGaZn) 2.51 5.85 5.37 4.91 5.61 0.42", "Zn 65 (4 O) 2.53 13.0 28.7 29.4 29.4 0.17", "O 111 (GaZn3) 2.89 2.94 1.97 1.78 2.10 0.47", "O 152 (InGaZn2) 2.89 3.88 3.06 2.94 3.16 0.77", "O 161 (Zn4) 2.90 -2.81 2.41 2.31 2.44 0.67", "O 72 (InGaZn2) 3.08 -3.65 -2.21 -2.05 -2.30 0.82", "O 122 (InGa2) 3.13 4.59 -2.68 -2.43 -2.80 0.94", "Ga 37 (4 O) 3.14 13.9 -21.2 -21.2 -21.9 0.72", "O 139 (InGa2) 3.29 5.16 4.49 4.11 4.74 0.91", "O 123 (In3Ga) 3.32 3.08 2.21 2.00 2.30 0.88", "Zn 52 (4 O) 3.36 23.9 27.8 28.4 28.1 0.14", "O 86 (Ga2Zn2) 3.51 -2.49 -2.65 -2.57 -2.76 0.64", "Zn 48 (5 O, was 4 O) 3.53 39.2 -23.1 -23.6 -23.8 0.69", "Zn 67 (4 O) 3.59 -25.1 -20.1 -20.3 -21.2 0.77", "Ga 31 (4 O) 3.79 -17.2 14.0 14.1 14.4 0.83", "Zn 53 (4 O, was 5 O) 3.92 -18.7 27.0 27.5 27.3 0.27", "O 91 (InGaZn) 3.95 5.11 5.13 4.71 5.36 0.34", "O 138 (InGaZn2) 3.99 2.87 3.41 3.25 3.52 0.44"]}, "run_times": ["r²SCAN ground state, with core levels and field gradients, in VASP, 2 runs (167 to 168 atoms): 635 to 799 s each on 16 vCPUs (AMD EPYC, Intel Xeon).", "LAK ground state, with core levels and field gradients, in VASP (167 atoms): 916 s on 16 vCPUs (AMD EPYC).", "HSE06 ground state, with core levels and field gradients, in VASP (167 atoms): 2,904 s on 16 vCPUs (Intel Xeon)."]}